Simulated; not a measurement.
{"formula": "BaSr2Mg2", "space_group": "Cmcm", "property": "Bader charges", "method": {"name": "r²SCAN, with Bader's analysis of the density", "program": "our DFT code", "known_error": "In our tests on over 100 crystals, our DFT code's and VASP's mean charges of an element differed by 0.01 e in the median, and by about 0.3 e at most, in perchlorates, where our DFT code's match a calculation with all the electrons."}, "notes": ["Sites are numbered by element in the order of the structure's list, and are given only where an element's atoms differ by 0.05 e or more.", "A Bader charge is not an oxidation state: in a salt it's usually smaller, and in an alloy it also counts how the atoms share the space.", "Our own script averages the atoms' charges, and gives any maximum of the density on a bond between two like atoms of a non-metal or metalloid to those atoms.", "Electrons between the atoms, as in an electride, count as an atom's unless the density has a maximum there."], "structure": {"cell": {"a": 4.218, "b": 32.536, "c": 6.246}, "sites": [["Ba", "4c", 0, 0.1424, 0.25], ["Sr", "4c", 0, 0.7743, 0.25], ["Sr", "4c", 0, 0.9552, 0.25], ["Mg", "4c", 0, 0.3659, 0.25], ["Mg", "4c", 0, 0.5472, 0.25]], "relaxed_in": "r²SCAN", "starting_structure": "a calculated one from the Alexandria database"}, "values": {"mean_charges_e": {"Ba": 0.85, "Sr": 0.76, "Mg": -1.18}, "charges_of_unlike_sites_e": {"Sr1": 0.37, "Sr2": 1.15, "Mg1": -1.29, "Mg2": -1.07}, "mean_basin_volumes_Å3": {"Ba": 38.7, "Sr": 36.0, "Mg": 51.8}}, "ground_state": {"method": "r²SCAN", "program": "our DFT code", "energy_above_hull_meV_per_atom": 60, "magnetic_order": "none"}, "run_times": {"this_property": ["Our DFT code, r²SCAN single point with Bader charges (10 atoms, 336 k-points): 14 s on 16 vCPUs (AMD EPYC)."]}}